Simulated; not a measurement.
{"formula": "K2ScSi4O10F", "space_group": "I4/m", "property": "dielectric response", "method": {"name": "r²SCAN perturbation theory, at 0 K", "program": "dft", "known_error": "In our tests against measurements, in r²SCAN, electronic permittivities under 5, in transition metals' compounds, were typically 10% off (4 crystals), and static ones under 20 were 4% off (85, mostly measured at room temperature)."}, "notes": ["The indices and the reflectance, at normal incidence, hold well below the gap and above the vibrations, and the polarisability is by Clausius and Mossotti's relation. A single permittivity is a mean over directions, and the single index and the reflectance follow from the mean electronic permittivity. The principal indices are listed lowest first, and the birefringence is their spread.", "Tensors have x along a and y in the plane of a and b, and a Born tensor is that of the atom at its site's listed position, with a row for each direction of the field. An element's sites are numbered in the structure's order.", "The listed frequencies are harmonic, at Γ and transverse, with each degenerate set given once. Stability away from Γ wasn't calculated.", "The remaining notes are on the crystal's structure and ground state.", "The gap in r²SCAN is typically 20 to 30% too narrow, by our tests."], "structure": {"cell": {"a": 11.221, "c": 8.169}, "sites": [["K", "8h", 0.1832, 0.1819, 0], ["Sc", "4e", 0, 0, 0.2551], ["Si", "16i", 0.0112, 0.6863, 0.3084], ["O", "8h", 0.183, 0.4466, 0], ["O", "16i", 0.0014, 0.1842, 0.2348], ["O", "16i", 0.1138, 0.6149, 0.2048], ["F", "2a", 0, 0, 0], ["F", "2b", 0, 0, 0.5]], "relaxed_in": "r²SCAN", "starting_structure": "a measured one from the Crystallography Open Database"}, "values": {"static_permittivity": 6.24, "electronic_permittivity": 2.46, "ionic_permittivity": 3.78, "refractive_index": 1.57, "principal_refractive_indices": [1.549, 1.577, 1.577], "birefringence": 0.028, "reflectance_below_the_gap": 0.049, "electronic_polarisability_Å3_per_formula_unit": 20.1, "static_permittivity_tensor": [[6.37, 0, 0], [0, 6.37, 0], [0, 0, 5.98]], "electronic_permittivity_tensor": [[2.49, 0, 0], [0, 2.49, 0], [0, 0, 2.4]], "born_charges_e": [{"site": "K", "mean": 1.17, "tensor": [[1.16, -0.02, 0], [-0.02, 1.16, 0], [0, 0, 1.2]]}, {"site": "Sc", "mean": 3.93, "tensor": [[4.14, -0.03, 0], [0.03, 4.14, 0], [0, 0, 3.5]]}, {"site": "Si", "mean": 3.29, "tensor": [[3.02, 0.01, -0.16], [-0.01, 3.61, -0.09], [0.23, 0.04, 3.25]]}, {"site": "O1", "mean": -1.77, "tensor": [[-1.18, -0.03, 0], [-0.02, -1.17, 0], [0, 0, -2.95]]}, {"site": "O2", "mean": -1.86, "tensor": [[-1.24, 0.04, 0.01], [0.06, -3.01, -0.26], [0.04, -0.22, -1.33]]}, {"site": "O3", "mean": -1.79, "tensor": [[-1.9, 0.79, 0.37], [0.77, -2.13, -0.27], [0.38, -0.37, -1.32]]}, {"site": "F1", "mean": -1.37, "tensor": [[-0.9, 0, 0], [0, -0.9, 0], [0, 0, -2.3]]}, {"site": "F2", "mean": -1.3, "tensor": [[-0.7, 0.01, 0], [-0.01, -0.7, 0], [0, 0, -2.51]]}], "infrared_active_frequencies_cm-1": [80, 81, 123, 129, 140, 159, 160, 201, 242, 253, 292, 307, 327, 346, 363, 415, 449, 491, 501, 551, 618, 753, 769, 1000, 1037, 1045, 1101, 1130], "permittivity_that_each_adds": [0.15, 0.05, 0.55, 0.22, 0.36, 0.03, 0.0, 0.01, 0.04, 0.0, 0.49, 0.03, 0.24, 0.18, 0.34, 0.03, 0.05, 0.25, 0.04, 0.01, 0.16, 0.02, 0.02, 0.12, 0.33, 0.0, 0.03, 0.02], "other_optical_frequencies_cm-1": [60, 101, 108, 111, 112, 120, 121, 128, 134, 135, 142, 180, 182, 203, 226, 233, 265, 283, 288, 299, 323, 339, 357, 360, 390, 409, 416, 425, 434, 445, 475, 487, 495, 502, 563, 568, 664, 701, 744, 806, 1001, 1010, 1014, 1030, 1031, 1039, 1095, 1097, 1103, 1146], "highest_polar_longitudinal_frequency_cm-1": 1168}, "ground_state": {"method": "r²SCAN", "program": "dft", "energy_above_hull_meV_per_atom": 0, "magnetic_order": "none"}, "notes_on_the_results": {"notes": ["Of the 3.78 that the ions add to the mean permittivity, 0.55 comes from the vibration at 123 cm⁻¹ (kinetic energy 81% K and 13% F), 0.49 from that at 292 cm⁻¹ (43% Sc and 40% O) and 0.36 from that at 140 cm⁻¹ (62% K, 20% O and 14% Si). The lowest vibration that adds 0.1 or more is at 80 cm⁻¹ (92% O), and adds 0.15. The polar vibrations' mean frequency, weighted by what each adds and taken over inverse squares, is 180 cm⁻¹.", "The lowest optical vibration's kinetic energy is 60% O, 22% Si and 18% K, and the highest one's 64% O and 36% Si.", "The structure's symmetry forbids piezoelectricity."]}, "run_times": {"this_property": ["r²SCAN DFPT Γ-point phonons, permittivity and Born charges with their ground state (36 atoms, 3×3×3 k-mesh, further k-points of its own for the field's response): 70 s on 16 vCPUs (AMD EPYC)."]}}